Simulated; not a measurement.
{"formula": "LiPdCl4", "space_group": "P-1", "property": "Bader charges", "method": {"name": "r²SCAN+rVV10, with Bader's analysis of the density", "program": "our DFT code", "known_error": "In our tests on over 100 crystals, our DFT code's and VASP's mean charges of an element differed by 0.01 e in the median, and by about 0.3 e at most, in perchlorates, where our DFT code's match a calculation with all the electrons."}, "notes": ["Sites are numbered by element in the order of the structure's list, and are given only where an element's atoms differ by 0.05 e or more.", "A Bader charge is not an oxidation state: in a salt it's usually smaller, and in an alloy it also counts how the atoms share the space.", "Our own script averages the atoms' charges, and gives any maximum of the density on a bond between two like atoms of a non-metal or metalloid to those atoms.", "The remaining notes are on the crystal's structure and ground state.", "Without a U, the gap in r²SCAN+rVV10 of a compound with moments on an open d shell can be several times too narrow.", "r²SCAN+rVV10 can choose the wrong magnetic order, or give one to a crystal that really has none."], "values": {"mean_charges_e": {"Li": 0.91, "Pd": 0.95, "Cl": -0.46}, "charges_of_unlike_sites_e": {"Cl1": -0.41, "Cl2": -0.52}, "mean_basin_volumes_Å3": {"Li": 3.5, "Pd": 13.9, "Cl": 27.0}}, "structure": {"cell": {"a": 3.619, "b": 6.125, "c": 5.963, "alpha": 101.05, "beta": 104.42, "gamma": 91.13}, "sites": [["Li", "1a", 0, 0, 0], ["Pd", "1e", 0.5, 0.5, 0], ["Cl", "2i", 0.1375, 0.387, 0.2424], ["Cl", "2i", 0.3982, 0.1435, 0.7648]], "relaxed_in": "r²SCAN+rVV10", "starting_structure": "a calculated one from the Alexandria database"}, "ground_state": {"method": "r²SCAN+rVV10", "program": "our DFT code", "energy_above_hull_meV_per_atom": 20, "magnetic_order": "antiferromagnetic"}, "run_times": {"this_property": ["Our DFT code, r²SCAN+rVV10 single point with Bader charges (24 atoms, 96 k-points, spin-polarised): 1.9 min on 16 vCPUs (Intel Xeon)."]}}